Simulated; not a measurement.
{"formula": "C12H12AgN5O5S", "space_group": "P-1", "property": "relaxed structure and formation energy", "method": {"name": "r²SCAN+rVV10", "program": "dft", "known_error": "On molecular and organic crystals with hydrogen in our tests, none with a Hubbard U, it put 14 formation energies 0.1 eV per atom below their measured enthalpies, and made volumes 5% too small, on average. Its competing phases and elements may have used any of our builds. Put on one zero, their energies agreed within 0.13 meV per atom in nine of ten, but about one magnetic run in fifty ended in another state."}, "notes": ["The hull is built from a list of measured and predicted phases of these elements, in the same method. Most of those were relaxed by a learned potential and then loosely by DFT, which in a few left the potential's cell as it was.", "In our tests the cohesive energies of 22 transition metals missed by 0.4 eV per atom on average, and a compound carries its elements' errors in proportion.", "The formation energy leaves out zero-point energy, which matters with so much hydrogen.", "The cohesive energy is relative to free atoms, and not to free molecules.", "An organic compound can lie far above the hull and still keep, since its bonds change only over high barriers.", "The groups are judged by their atoms' distances, and leave out bonds to metals.", "A label such as C1 counts that element's sites, in the structure's order.", "The formation energy is relative to fcc Ag, graphite, O₂ molecules, N₂ molecules, H₂ molecules and orthorhombic S₈.", "Our list of phases has no other structure of this formula, so none was compared.", "r²SCAN+rVV10 puts Cu's and Ag's filled d levels too high, so such a compound's gap is typically 0.6 to 1.1 eV too narrow, and can close."], "caution": "Some of these results are doubtful; see the notes after them.", "values": {"formation_energy_eV_per_atom": -0.168, "energy_above_hull_meV_per_atom": 348, "cohesive_energy_eV_per_atom": 4.75, "band_gap_eV": 1.59, "gap_is_direct": true, "least_direct_gap_eV": 1.59, "density_g_per_cm3": 2.08, "volume_Å3_per_atom": 9.91, "magnetic_order": "none", "covalent_groups_of_non_metals_per_formula_unit": {"C12H8N4S": 1, "NO3": 1, "H2O": 2}, "dimensions_of_bonding": 0, "is_polar": false, "nearest_neighbours_Å": {"O–H": 0.96, "C–H": 1.08, "O–N": 1.24, "C–N": 1.31, "C–S": 1.72, "Ag–N": 2.23}, "neighbours": {"Ag": "4 N at 2.23 to 2.64 Å and 1 O at 2.87 Å", "C1, C5, C6, C8, C10 and C12": "1 H at 1.08 to 1.09 Å and 2 C at 1.39 Å (C–C–C 118 to 119°)", "C2 and C7": "1 N at 1.34 to 1.35 Å and 2 C at 1.39 to 1.46 Å", "C3 and C11": "1 N at 1.31 to 1.32 Å, 1 C at 1.46 Å (N–C–C 121 to 122°) and 1 S at 1.72 to 1.73 Å", "C4 and C9": "1 H at 1.08 to 1.09 Å, 1 N at 1.33 Å and 1 C at 1.39 Å (N–C–C 123°)", "O1": "1 N at 1.24 Å and 1 Ag at 2.87 Å (N–O–Ag 114°)", "O2 and O4": "1 N at 1.25 to 1.26 Å", "O3 and O5": "2 H at 0.96 to 0.98 Å (104 to 105° apart)", "N1 and N3": "2 C at 1.33 to 1.35 Å (118° apart) and 1 Ag at 2.23 to 2.39 Å", "N2": "3 O (1 at 1.24, 1 at 1.25 and 1 at 1.26 Å)", "N4": "1 C at 1.31 Å, 1 N at 1.34 Å (C–N–N 113°) and 1 Ag at 2.64 Å", "N5": "1 C at 1.32 Å, 1 N at 1.34 Å (C–N–N 114°) and 1 Ag at 2.30 Å", "H1, H3, H4, H5, H6, H8, H9 and H12": "1 C at 1.08 to 1.09 Å", "H2": "1 O at 0.96 Å, facing 1 O at 2.30 Å (O–H···O 120°)", "H7 and H10": "1 O at 0.98 Å, facing 1 O at 1.79 to 1.81 Å (O–H···O 169 to 174°)", "H11": "1 O at 0.98 Å, facing 1 O at 1.74 Å (O–H···O 178°)", "S": "2 C at 1.72 and 1.73 Å (87° apart)"}, "shortest_distances_of_other_pairs_Å": {"Ag–C": 3.11}, "lowest_mixture_of_other_formulas": [{"formula": "NH4CH2O2N", "space_group": "Ibam", "share_of_atoms": 0.344, "formation_energy_eV_per_atom": -0.731, "structure_is_from": "the Materials Project"}, {"formula": "C", "share_of_atoms": 0.295}, {"formula": "(NH4)2SO4", "space_group": "Pna2_1", "share_of_atoms": 0.208, "formation_energy_eV_per_atom": -0.92, "structure_is_from": "the Materials Project"}, {"formula": "NH4HCO3", "space_group": "Pccn", "share_of_atoms": 0.069, "formation_energy_eV_per_atom": -0.965, "structure_is_from": "the Materials Project"}, {"formula": "N2", "space_group": "P4_2/mnm", "share_of_atoms": 0.042, "formation_energy_eV_per_atom": -0.047, "structure_is_from": "the Materials Project"}, {"formula": "Ag2S", "space_group": "P2_1/c", "share_of_atoms": 0.042, "formation_energy_eV_per_atom": -0.107, "structure_is_from": "the Materials Project"}], "energy_above_that_mixture_meV_per_atom": 348}, "structure": {"cell": {"a": 5.475, "b": 9.959, "c": 13.681, "alpha": 100.48, "beta": 94.9, "gamma": 101.37}, "sites": [["Ag", "2i", 0.1549, 0.3236, 0.4174], ["C", "2i", 0.0601, 0.1902, 0.0333], ["C", "2i", 0.093, 0.6719, 0.3813], ["C", "2i", 0.1454, 0.4264, 0.6562], ["C", "2i", 0.1302, 0.8082, 0.8157], ["C", "2i", 0.1437, 0.856, 0.9183], ["C", "2i", 0.2701, 0.2825, 0.0888], ["C", "2i", 0.2671, 0.3247, 0.1915], ["C", "2i", 0.272, 0.7033, 0.3179], ["C", "2i", 0.353, 0.8106, 0.5189], ["C", "2i", 0.4558, 0.1556, 0.5389], ["C", "2i", 0.4826, 0.4169, 0.2567], ["C", "2i", 0.5005, 0.7923, 0.3586], ["O", "2i", 0.0025, 0.0255, 0.3518], ["O", "2i", 0.026, 0.1277, 0.7864], ["O", "2i", 0.2157, 0.5899, 0.065], ["O", "2i", 0.3145, 0.0327, 0.2635], ["O", "2i", 0.4945, 0.856, 0.1211], ["N", "2i", 0.0699, 0.2808, 0.2386], ["N", "2i", 0.0965, 0.9777, 0.277], ["N", "2i", 0.1307, 0.7274, 0.4804], ["N", "2i", 0.2843, 0.4876, 0.5965], ["N", "2i", 0.5065, 0.424, 0.3543], ["H", "2i", 0.0535, 0.1549, 0.9532], ["H", "2i", 0.0524, 0.599, 0.0384], ["H", "2i", 0.2328, 0.6583, 0.2382], ["H", "2i", 0.2858, 0.8421, 0.7753], ["H", "2i", 0.2795, 0.0871, 0.5036], ["H", "2i", 0.3111, 0.9275, 0.959], ["H", "2i", 0.3407, 0.135, 0.842], ["H", "2i", 0.433, 0.3205, 0.0537], ["H", "2i", 0.3559, 0.1794, 0.6882], ["H", "2i", 0.41, 0.9135, 0.1671], ["H", "2i", 0.3155, 0.6865, 0.0839], ["H", "2i", 0.3785, 0.8542, 0.5986], ["S", "2i", 0.2726, 0.4759, 0.7809]], "relaxed_in": "r²SCAN+rVV10", "before_relaxation": {"source": "a measured one from the Crystallography Open Database", "space_group": "P-1", "cell": {"a": 5.425, "b": 10.689, "c": 14.587, "alpha": 108.91, "beta": 91.45, "gamma": 102.44}, "sites": [["Ag", "2i", 0.1174, 0.3285, 0.4175], ["C", "2i", 0.0237, 0.192, 0.0476], ["C", "2i", 0.1038, 0.6714, 0.3813], ["C", "2i", 0.1435, 0.4275, 0.6523], ["C", "2i", 0.1468, 0.8134, 0.8057], ["C", "2i", 0.171, 0.8552, 0.9058], ["C", "2i", 0.241, 0.2809, 0.1029], ["C", "2i", 0.2503, 0.3199, 0.203], ["C", "2i", 0.2607, 0.7091, 0.3175], ["C", "2i", 0.3919, 0.8058, 0.5124], ["C", "2i", 0.4391, 0.154, 0.5472], ["C", "2i", 0.4739, 0.4144, 0.267], ["C", "2i", 0.4937, 0.7991, 0.3543], ["O", "2i", 0.0041, 0.0323, 0.3452], ["O", "2i", 0.022, 0.1251, 0.7933], ["O", "2i", 0.2764, 0.5495, 0.0333], ["O", "2i", 0.3168, 0.0326, 0.2594], ["O", "2i", 0.4863, 0.8278, 0.1101], ["N", "2i", 0.0588, 0.274, 0.2493], ["N", "2i", 0.0996, 0.9811, 0.2708], ["N", "2i", 0.1644, 0.7195, 0.4784], ["N", "2i", 0.2802, 0.4747, 0.5936], ["N", "2i", 0.4993, 0.4343, 0.3601], ["H", "2i", 0.0106, 0.165, 0.9799], ["H", "2i", 0.1511, 0.5832, 0.0559], ["H", "2i", 0.2114, 0.6748, 0.2508], ["H", "2i", 0.2796, 0.8477, 0.7749], ["H", "2i", 0.2814, 0.0958, 0.521], ["H", "2i", 0.3189, 0.9151, 0.9414], ["H", "2i", 0.3671, 0.1547, 0.8585], ["H", "2i", 0.3779, 0.3137, 0.0732], ["H", "2i", 0.3973, 0.1727, 0.6871], ["H", "2i", 0.402, 0.8769, 0.1497], ["H", "2i", 0.4079, 0.6163, 0.0542], ["H", "2i", 0.4374, 0.84, 0.5793], ["S", "2i", 0.277, 0.4922, 0.7714]]}}, "measured": ["The calculation began from the structure of COD 2238062 (Laachir et al., Acta Crystallographica E, 2013, doi:10.1107/S1600536813014578)."], "notes_on_the_results": {"notes": ["DFT reaches this structure both by itself and after a learned potential has taken the relaxation's first steps. No distortion of lower symmetry was looked for, except any that an order of spins or orbitals brings, so the crystal may be unstable against one.", "The crystal's relaxation moved far from the starting structure.", "Its volume ends 8% smaller and its cell's b ends 7% shorter than in the measured structure from which it began. The calculation leaves out thermal and zero-point expansion.", "The strongest bonds, judged by their lengths, form separate Ag₂C₂₄N₈H₁₆S₂, NO₃ and H₂O groups, and the shortest contact between those is O–H at 1.74 Å. That joins two of one kind of part, and not parts of different kinds. Between atoms other than H it is O–O at 2.72 Å.", "No moments survive from a start with parallel spins.", "The band gap is direct, at the zone-boundary point k = (0, 0.5, −0.5). The valence bands are as high at a point near k = (0.19, −0.08, 0.21), to within 0.01 eV. Here k is in the reciprocal axes of the conventional cell."]}, "run_times": {"relaxation_and_ground_state": ["The learned potential PET-MAD, first guess at the structure, which DFT may not use (72 atoms): 47 s on 4 vCPUs (Intel Xeon).", "r²SCAN+rVV10 single point, 2 runs (72 atoms, spin-polarised): 15 s (16 k-points) and 16 s (18 k-points) on 16 vCPUs (AMD EPYC).", "r²SCAN+rVV10 relaxation, 5 runs (72 atoms): from 10 s (16 k-points, 2 steps) to 1.7 min (18 k-points, 18 steps) on 16 vCPUs, summing to 3.5 min.", "r²SCAN+rVV10 single point with band energies, 3 runs (72 atoms, 16 k-points): from 10 s (bands at 15 k-points) to 37 s (bands at 46 k-points) on 16 vCPUs, summing to 80 s.", "Together these used 89 vCPU-minutes."]}}